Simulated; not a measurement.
{"formula": "Sr2FeO3Cl", "space_group": "P4/nmm", "property": "magnetocrystalline anisotropy and orbital moments", "method": {"name": "r²SCAN with spin–orbit coupling, in the projected form, by second variation", "program": "dft", "known_error": "On insulators with first-row d³ or high-spin d⁵ ions in our tests, it missed the measured anisotropy by up to 0.35 meV per magnetic atom. On eight of those in the DFT code, second variation missed by up to 0.13 meV, which was half of that crystal's measured value, and gave the wrong sign for one with a tiny anisotropy. r²SCAN has no unique form for spins that can tilt. On 60 random magnets with small cells, in the DFT code but with older PAW data and coarser k-meshes, the spin–orbit part in its multicollinear form, which we trust less, differed from the projected form's by a median of 21%, and had the other sign for 6. In the projected form, second variation came within 10% of self-consistent runs for 56 of the 58 of those that had both."}, "notes": ["In the calculated order, spins are opposed in all of the Fe–Fe pairs at 3.93 Å and in none at 5.56 Å. The real crystal's pattern can be another.", "The anisotropy is for 0 K, and includes the dipolar energy. We haven't tested the orbital moments against measurements.", "An element's sites are numbered as they come in the structure.", "The remaining notes are on the crystal's structure and ground state.", "In our tests on oxides, the gap in r²SCAN with a U missed measured ones by 0.5 eV on average, and was about as often too wide as too narrow.", "r²SCAN+U can choose the wrong magnetic order, or give one to a crystal that really has none."], "values": {"anisotropy_constant_MJ_per_m3": -0.17, "anisotropy_energy_meV_per_magnetic_atom": -0.12, "easy_plane_at_right_angles_to": "c", "direction_is_clear_of_the_known_error": false, "orbital_moments_μB": {"spins along c": {"Fe": 0.017, "O1": -0.001}, "spins along [110]": {"Fe": 0.018, "O1": 0.002}}}, "structure": {"origin_choice": 2, "cell": {"a": 3.931, "c": 14.375}, "sites": [["Sr", "2c", 0.25, 0.25, 0.0958], ["Sr", "2c", 0.25, 0.25, 0.343], ["Fe", "2c", 0.25, 0.25, 0.7937], ["O", "2c", 0.25, 0.25, 0.9256], ["O", "4f", 0.75, 0.25, 0.2297], ["Cl", "2c", 0.25, 0.25, 0.5764]], "relaxed_in": "r²SCAN+U (U = 2.5 eV on Fe)", "starting_structure": "a measured one from the Crystallography Open Database"}, "measured": ["The measured direction of the moments is in the basal plane, at 4 K, by neutron diffraction, on a powder (May et al., Physical Review Materials, 2025).", "A measured direction is that of the real order, which may not be the calculated one, and can change with temperature."], "ground_state": {"method": "r²SCAN+U", "program": "dft", "energy_above_hull_meV_per_atom": 0, "magnetic_order": "antiferromagnetic"}, "notes_on_the_results": {"notes": ["Spin–orbit coupling is added to the collinear state by second variation. In r²SCAN the spin moments within atomic spheres are Fe ±3.64, O1 ±0.21 μB. This calculation leaves out the U, so its moments and gap differ from the ground state's. Without spin–orbit coupling, and on a rough k-mesh, the gap is about 2.1 eV.", "The spins come out lying in the plane at right angles to c. Along c they cost 0.120 meV per magnetic atom more, so K = −0.173 MJ/m³. In our tests on insulators semilocal functionals have missed by as much as this K, so which direction is easiest is in some doubt. The order has less symmetry than the crystal, and these directions are for one of its domains.", "In meV per magnetic atom, the energy along [110] less that along c is made of −0.166 from spin–orbit coupling in second variation and +0.046 from the dipolar fields between the atoms (without a sample's shape). Half the change in each element's spin–orbit energy is Sr +0.004, Fe −0.165, O −0.007, Cl +0.001. That splits what two elements cause together equally between them, and would add up to the first part if second order were exact.", "Orbital moments are means over a site's atoms, projected on orthogonalised (Löwdin) atomic orbitals, in second variation, and positive where parallel to the atom's spin.", "The dipolar part is summed over the spin density of the run without spin–orbit coupling. It leaves out each atom's field on itself, taking an atom to be all the points that lie nearest to it. With touching spheres as the atoms, it would be +0.056 meV per magnetic atom, in place of +0.046.", "In its projected form, r²SCAN sees the spin density only along the direction that is being tested, so a tilt of the spins away from that direction has no exchange field.", "The finest k-mesh has 144 points, with a smearing of 0.05 eV. The directions are compared by their free energies at that smearing. The PAW data and the cutoff, of 594 eV, are the defaults of the DFT code."]}, "run_times": {"this_property": ["r²SCAN single point (28 atoms, 18 k-points, spin-polarised): 15 s on 8 vCPUs (Intel Xeon).", "NumPy and SciPy, dipolar sum over the spin density: 26 s on 8 vCPUs (Intel Xeon).", "r²SCAN single point with force-theorem magnetic anisotropy, continued from the converged state, 2 runs (28 atoms, 18 k-points, spin-polarised): 64 s and 3.3 min (144-point k-mesh for the non-self-consistent bands) on 8 vCPUs (Intel Xeon).", "Together these used 41 vCPU-minutes."]}}